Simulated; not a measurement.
{"material": "amorphous Fe₅₆Co₂₀B₁₆Ta₈", "nominal_atomic_percent": {"B": 16.0, "Co": 20.0, "Fe": 56.0, "Ta": 8.0}, "how_its_cells_were_made": "The learned potential PET-OMat-S 1.0 cooled 4 melts of about 100 atoms (starting temperature 3100 to 3900 K) at 85 to 110 K/ps, with its pressure corrected to DFT's, to 45% of their starting temperature, and then to 300 K in a few ps. VASP, in r²SCAN at one k-point, with collinear spin from a ferromagnetic start, then relaxed each glass's atoms and volume at 0 K. So fast a quench leaves more disorder than a real glass has, and the composition may really crystallise or unmix.", "cell": "Number 3 of 4. One cell's values scatter about the glass's.", "atoms_in_the_cell": {"B": 16, "Co": 20, "Fe": 56, "Ta": 8}, "structure": {"method": "A learned potential's quench, relaxed in r²SCAN by VASP.", "cubic_cell_side_angstrom": 10.361, "positions_angstrom": {"B": [[8.29, 4.83, 6.76], [6.28, 5.0, 3.5], [9.38, 5.8, 2.8], [2.46, 6.73, 2.78], [1.56, 8.04, 3.56], [7.6, 0.98, 6.57], [3.63, 1.08, 9.52], [2.6, 4.52, 9.78], [1.37, 5.6, 0.02], [10.29, 0.23, 4.87], [2.24, 1.19, 3.61], [1.12, 1.08, 7.73], [5.31, 3.74, 6.68], [2.78, 6.08, 6.62], [10.05, 5.07, 6.32], [8.93, 7.52, 9.75]], "Co": [[1.56, 1.95, 1.86], [8.93, 0.04, 3.14], [2.97, 7.19, 4.84], [4.79, 6.64, 6.76], [1.42, 1.52, 5.76], [9.65, 8.97, 1.17], [8.58, 3.8, 8.67], [9.93, 0.98, 1.05], [9.03, 2.99, 0.56], [2.83, 8.25, 6.96], [5.35, 10.36, 9.29], [3.91, 4.82, 5.43], [9.26, 8.3, 7.6], [6.52, 5.26, 5.68], [2.25, 4.51, 1.73], [6.7, 0.39, 4.76], [3.29, 2.72, 0.26], [0.9, 6.7, 6.94], [0.44, 8.41, 5.42], [2.23, 2.65, 8.33]], "Fe": [[3.76, 2.4, 2.56], [7.64, 6.51, 3.7], [0.65, 7.48, 9.63], [0.66, 6.54, 1.74], [1.75, 8.59, 1.44], [9.92, 3.0, 6.8], [5.64, 3.65, 2.03], [8.92, 6.74, 5.73], [2.71, 6.49, 8.74], [7.79, 4.73, 1.97], [3.18, 6.65, 0.78], [3.58, 2.63, 6.36], [3.77, 4.59, 7.95], [9.19, 6.02, 8.2], [5.07, 8.7, 7.73], [0.83, 4.76, 8.46], [7.28, 2.99, 6.76], [10.31, 3.98, 2.32], [10.1, 1.9, 8.98], [9.69, 7.93, 3.36], [1.55, 0.64, 9.95], [4.65, 4.7, 10.33], [4.97, 2.56, 8.62], [3.95, 1.1, 4.67], [5.52, 1.07, 6.82], [1.06, 9.33, 7.95], [5.26, 6.78, 4.25], [7.25, 9.58, 7.41], [6.87, 3.58, 10.32], [5.37, 0.46, 2.78], [3.9, 8.33, 2.81], [8.3, 7.13, 1.42], [7.08, 6.99, 7.69], [7.19, 8.63, 9.65], [7.46, 0.01, 0.92], [0.92, 3.32, 0.05], [5.11, 6.87, 9.36], [1.65, 4.16, 6.28], [8.66, 9.35, 5.23], [0.92, 10.06, 3.02], [5.28, 8.8, 0.89], [2.29, 3.36, 4.11], [5.77, 6.46, 1.72], [3.96, 5.2, 3.05], [6.83, 7.96, 5.6], [7.25, 6.01, 10.01], [8.68, 1.68, 5.07], [5.43, 1.63, 0.62], [6.31, 4.74, 8.18], [9.62, 0.4, 6.96], [9.41, 9.81, 9.4], [0.11, 2.08, 3.69], [9.58, 5.36, 0.16], [2.2, 9.79, 5.01], [3.34, 0.25, 1.31], [3.17, 0.37, 7.47]], "Ta": [[8.65, 4.2, 4.5], [7.71, 2.06, 2.49], [4.72, 9.17, 5.28], [5.72, 2.94, 4.52], [6.87, 8.77, 3.02], [0.89, 5.71, 4.29], [3.17, 8.91, 9.6], [7.51, 1.34, 8.97]]}}, "density": {"method": "The volume that VASP's r²SCAN gave after the learned potential's quench.", "known_error": "Against 31 measured amorphous metals it was 3% high on average, and its root-mean-square error in a change was 9%.", "g_per_cm3": 8.85}}